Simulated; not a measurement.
{"formula": "Y5Ir2", "space_group": "C2/c", "property": "vacancy", "of": {"defect": "Y vacancy", "site": ["Y", "8f", 0.092, 0.3832, 0.9158], "charge": 0}, "method": {"name": "r²SCAN supercell, relaxed in a fixed cell", "program": "dft", "known_error": "In 25 pure metals the vacancy's energy was 0.3 eV from the measured one on average and up to 1.1 eV off; no alloy or metallic compound was checked, and of magnetic compounds only two oxides, whose O vacancies were 0.3 and 0.9 eV too high."}, "notes": ["It is in a supercell of 56 atoms that repeats every 9.7 Å.", "In the compound the chemical potential of Y is at most its element's, and wherever it is lower, the vacancy costs less by as much.", "An element's sites are numbered in the order in which the structure lists them.", "The values leave out spin–orbit coupling."], "values": {"formation_energy_with_its_atom_put_in_its_element_eV": 2.32, "the_same_with_no_atom_moved_eV": 2.76, "element_as": "hcp Y (space group P6_3/mmc, ferromagnetic in r²SCAN, unlike the real metal; the moments lower that metal by about 40 meV per Y atom)", "change_of_net_moment_muB": 0.0}, "structure": {"cell": {"a": 15.762, "b": 6.543, "c": 7.217, "beta": 96.72}, "sites": [["Y", "4e", 0, 0.0694, 0.25], ["Y", "8f", 0.092, 0.3832, 0.9158], ["Y", "8f", 0.2192, 0.0652, 0.3204], ["Ir", "8f", 0.1094, 0.2179, 0.5738]], "relaxed_in": "r²SCAN", "starting_structure": "a calculated one from the Materials Project"}, "ground_state": {"method": "r²SCAN", "program": "dft", "energy_above_hull_meV_per_atom": 0, "magnetic_order": "none"}, "notes_on_the_results": {"notes": ["Of the sites that DFT relaxed, the cheapest is Y2.", "Relaxing moves the nearest atoms: 2 Ir by 0.06 Å outwards on average.", "A learned potential (PET-OMat) gave DFT its first guesses, and found no other low minimum by pushing the atoms around this vacancy. From the undistorted crystal, DFT reached the same energy. Also relaxed: Y3, 0.08 eV higher (its largest move is Ir's 0.32 Å); Y1, 0.26 eV higher (its largest move is Y's 0.22 Å). Part of that comparison is only on the relaxation's coarser k-points."]}, "run_times": {"this_property": ["The learned potential PET-OMat, relaxations of a supercell with a vacancy (55 atoms, 3 defect positions): 46 s on 16 vCPUs (AMD EPYC).", "r²SCAN relaxation in a fixed cell, 8 runs (12 k-points): from 50 s (55 atoms, 4 steps) to 4.2 min (55 atoms, spin-polarised, 4 steps) on 16 vCPUs (AMD EPYC), summing to 16 min.", "r²SCAN single point, 16 runs: from 29 s (14 atoms, 384 k-points) to 17 min (55 atoms, 96 k-points, spin-polarised) on 16 vCPUs (AMD EPYC), summing to 60 min.", "r²SCAN single point (14 atoms, 48 k-points): 31 s on 4 vCPUs (AMD EPYC).", "Together these used 20 vCPU-hours.", "Its runs, timed or not, include those on the perfect crystal, but not any shared ones behind its element's energy."]}}